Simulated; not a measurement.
{"formula": "LiRaH3", "space_group": "Pm-3m", "property": "Bader charges", "method": {"name": "r²SCAN, with Bader's analysis of the density", "program": "our DFT code", "known_error": "In our tests on over 100 crystals, our DFT code's and VASP's mean charges of an element differed by 0.01 e in the median, and by about 0.3 e at most, in perchlorates, where our DFT code's match a calculation with all the electrons."}, "notes": ["A Bader charge is not an oxidation state: in a salt it's usually smaller, and in an alloy it also counts how the atoms share the space.", "Our own script averages the atoms' charges, and gives any maximum of the density on a bond between two like atoms of a non-metal or metalloid to those atoms.", "The values leave out spin–orbit coupling.", "The remaining notes are on the crystal's structure and ground state.", "Nearly all the compounds of Ra from which the hull is built are copies of like elements' compounds, so a missing competing phase is likelier than usual.", "The gap in r²SCAN is typically 20 to 30% too narrow, by our tests."], "structure": {"cell": {"a": 4.114}, "sites": [["Li", "1a", 0, 0, 0], ["Ra", "1b", 0.5, 0.5, 0.5], ["H", "3d", 0.5, 0, 0]], "relaxed_in": "r²SCAN", "starting_structure": "a calculated one, made by putting other elements into a structure from the Materials Project or the Crystallography Open Database, with its cell estimated from like compounds, by learned potentials and a fit to DFT's volumes"}, "values": {"mean_charges_e": {"Li": 0.88, "Ra": 1.44, "H": -0.77}, "mean_basin_volumes_Å3": {"Li": 3.6, "Ra": 29.0, "H": 12.3}}, "ground_state": {"method": "r²SCAN", "program": "our DFT code", "energy_above_hull_meV_per_atom": 0, "magnetic_order": "none"}, "run_times": {"this_property": ["Our DFT code, r²SCAN single point with Bader charges (5 atoms, 9×9×9 k-mesh): 4 s on 4 vCPUs (Intel Xeon)."]}}